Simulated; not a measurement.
{"formula": "Nd3Rh4Ge13", "space_group": "Pm-3n", "property": "electric field gradients and quadrupole couplings", "method": {"name": "r²SCAN", "program": "our DFT code", "known_error": "In our tests on 74 crystals, 83 quadrupole couplings of various elements lay typically 10% from the measured ones, and within 25% four times in five, though small ones can be far off."}, "notes": ["The gradients are for atoms at rest. Vzz is the tensor's principal value of largest size. A coupling is the size of eQVzz/h, for the isotope's tabulated quadrupole moment Q (Stone, IAEA, INDC(NDS)-0833, 2021). A site's number counts its element's sites in the structure's order.", "In our tests on five metals of lanthanides with 4f in the core, each relaxed in both codes, our DFT code's and VASP's gradients at atoms other than the lanthanide and Pt differed by up to a quarter, and small ones and their asymmetries by more.", "Any hyperfine field from the 4f moments of Nd is left out.", "The remaining notes are on the crystal's structure and ground state.", "Nd is calculated as trivalent, with its 4f electrons held in the core, so their moment and levels are left out. Its PAW file is pslibrary's, regenerated with an added f projector that was set by agreement with VASP."], "caution": "Some of these results are doubtful; see the notes after them.", "structure": {"cell": {"a": 9.069}, "sites": [["Nd", "6c", 0.25, 0, 0.5], ["Rh", "8e", 0.25, 0.25, 0.25], ["Ge", "2a", 0, 0, 0], ["Ge", "24k", 0, 0.146, 0.3018]], "relaxed_in": "r²SCAN", "starting_structure": "a calculated one from the Materials Project"}, "values": {"sites": {"Nd": {"Vzz_1e21_V_per_m2": null}, "Rh": {"Vzz_1e21_V_per_m2": 3.89, "asymmetry": 0.0}, "Ge1": {"Vzz_1e21_V_per_m2": 0.0}, "Ge2": {"Vzz_1e21_V_per_m2": 13.8, "asymmetry": 0.65, "Vzz_axis": "at 89° to its shortest bond (to Rh)", "isotope": "73Ge", "quadrupole_coupling_size_MHz": 65.5, "highest_NQR_line_MHz": 10.5}}}, "ground_state": {"method": "r²SCAN", "program": "our DFT code", "energy_above_hull_meV_per_atom": 96, "magnetic_order_without_4f_moments": "none"}, "notes_on_the_results": {"notes": ["In 10²¹ V/m², Vzz comes out as +11.4 (asymmetry 0.00) at Nd. That isn't given as a value, since the 4f electrons are frozen as a round shell, which leaves out their own gradient.", "By Löwdin's projections, Ge2's p orbital along the axis of Vzz holds 0.75 electrons, and the two across it 0.94 each on average. These counts move charge from anions to cations, so they compare only between sites with like neighbours, and to about 0.03 electron. In our tests an imbalance of under 0.2 electron followed the gradient poorly.", "At Rh, a coarser mesh of k-points may change the gradient by up to a quarter, or by 0.04 × 10²¹ V/m² where it is small."]}, "run_times": {"this_property": ["Our DFT code, r²SCAN single point with electric field gradients, 2 runs (40 atoms): 21 s (5×5×5 k-mesh) and 43 s (128 k-points) on 16 vCPUs (Intel Xeon).", "Our DFT code, r²SCAN single point (40 atoms, 128 k-points): 54 s on 16 vCPUs (Intel Xeon).", "Together these used 31 vCPU-minutes."]}}